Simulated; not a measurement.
{"formula": "La8Cu2Au", "space_group": "C2/m", "property": "plasma frequency and Fermi velocity", "method": {"name": "r²SCAN", "program": "The DFT code and BoltzTraP2 26.3.1", "known_error": "In our tests on 28 metals, its plasma frequencies missed the measured ones by 13% in the median and were mostly too high, most of all in the magnets Fe and FeSn, at 1.7 and 2.6 times the measured."}, "notes": ["BoltzTraP2 interpolated the bands from 1403 irreducible k-points. The sums over the Fermi surface are at 300 K, without spin–orbit coupling. The plasma frequency is Drude's, unscreened. All electrons are taken to have one mean free path λ, which isn't calculated. Correlations that make electrons heavier are left out."], "structure": {"cell": {"a": 18.831, "b": 5.284, "c": 7.08, "beta": 107.72}, "sites": [["La", "4i", 0.0891, 0, 0.4699], ["La", "4i", 0.1745, 0, 0.0043], ["La", "4i", 0.3032, 0, 0.6484], ["La", "4i", 0.4718, 0, 0.2168], ["Cu", "4i", 0.3242, 0, 0.258], ["Au", "2a", 0, 0, 0]], "relaxed_in": "r²SCAN", "starting_structure": "a calculated one from the Alexandria database"}, "values": {"plasma_frequency_eV": 2.47, "rms_fermi_velocity_1e5_m_per_s": 3.08, "resistivity_times_mean_free_path_1e-16_ohm_m2": 26.3, "lowest_plasma_frequency_eV": 1.94, "highest_plasma_frequency_eV": 2.71, "resistivity_times_mean_free_path_along_best_axis_1e-16_ohm_m2": 21.6, "resistivity_times_mean_free_path_along_worst_axis_1e-16_ohm_m2": 38.9}, "ground_state": {"method": "r²SCAN", "program": "dft", "energy_above_hull_meV_per_atom": 23, "magnetic_order": "none"}, "notes_on_the_results": {"notes": ["The plasma frequency is 2.71 eV along b, 2.68 at 10° from c and 1.94 at 10° from the normal to the bc plane, with a root mean square of 2.47. On their own k-mesh, these sums have 0.75 states per eV and atom at the Fermi level.", "The resistivity times λ is 21.6 × 10⁻¹⁶ Ω m² along b, 23.8 at 12° from c and 38.9 at 12° from the normal to the bc plane, with a harmonic mean of 26.3."]}, "run_times": {"this_property": ["r²SCAN single point with band energies, 8 runs (11 atoms, 144 k-points): from 10 s (bands at 70 k-points) to 71 s (bands at 702 k-points) on 16 vCPUs, summing to 5.2 min.", "BoltzTraP2, band interpolation and Boltzmann transport, 4 runs (11 atoms, 10 bands): from 2 s (70 irreducible k-points) to 8 s (1,403 irreducible k-points) on 4 vCPUs (Intel Xeon), summing to 16 s.", "Together these used 85 vCPU-minutes."]}}